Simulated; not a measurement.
{"material": "Ag(001) on Sc₂O₃(110) (bixbyite structure)", "family": "metal films on oxides and halides", "design": {"metal": "Ag(001)", "substrate": "Sc2O3(110)"}, "interface": "Ag(001) on Sc₂O₃(110) (bixbyite structure)", "metal_structure": "fcc", "model": "A clean film on a clean face, at 0 K. It is strained to a common cell with at least six of its atoms to a layer, and never to a smaller one or a multiple of that, even where the two lattices match, so it usually meets the face at many different sites. The work of adhesion is the work to part them, or twice the metal's surface energy if that is less. The contact angle follows from it by the Young–Dupré equation.", "method": "r²SCAN+rVV10 with PAW at 450 eV, in the DFT code. The learned potential PET-MAD searched for the face's reconstruction and the film's placing, and DFT relaxed the lowest that it found, with the ceramic's lower half held and the film's outer layers rigid. There is no dipole correction. Each material's crystal and surface energy, and an insulator's band edges, were calculated once beforehand, and aren't among this design's timed runs.", "check_against_measurements": {"summary": "The work of adhesion was compared with published wetting, mostly read at second hand (Harding 1970, Ogino 1973, Li 1992, Gladkikh 2015, and others). Nearly all is of liquid drops, whose works were divided by 0.78, the median ratio of the liquids' measured tensions to the calculated surface energies. On 46 pairs, changes were 0.73 J/m² off, against 0.84 for predicting none, but changes of substrate alone were no better than predicting none, and Fe, Co and Ni on silica came out about 1 J/m² too low. So the least change is supported only for a change of metal. A single contact angle, fitted to all pairs, does better, at 0.60. Pairs that reacted in the laboratory were left out, though some are allowed here, such as Ti on MgO. The angle was not scored, and the height and the barrier are unchecked. Three pairs that were found later, on Y₂O₃ and BaTiO₃, were missed by 0.4 to 0.6 J/m², and leave those figures nearly as they are. Only 16 of the listed crystals were compared, so the rest are unchecked, as are films of Sb, Bi and compounds.", "properties": {"work of adhesion": {"bar": "missed, with an error in a change of 0.73 J/m² where at most 0.45 was allowed, and 73% of signs right where 80% were needed", "least_change_taken_as_resolved": "0.8 J/m²"}}, "failed": {"a work of adhesion's change between two substrates": "an error in a change of 0.68 J/m², against a bar of 0.45 and 0.60 for predicting no change"}}, "work_of_adhesion_J_per_m2": 0.84, "work_to_part_J_per_m2": 0.84, "work_to_part_before_sides_relax_J_per_m2": 0.95, "work_to_part_by_PET_MAD_J_per_m2": 0.52, "contact_angle_degrees": 111, "metal_surface_energy_J_per_m2": 1.29, "ceramic_surface_energy_mean_of_both_faces_J_per_m2": 1.65, "first_layer_above_highest_ceramic_atom_angstrom": 2.2, "first_layer_to_nearest_ceramic_atom": {"Ag–Sc": {"least_angstrom": 2.81, "mean_angstrom": 3.18}, "Ag–O": {"least_angstrom": 2.29, "mean_angstrom": 2.85}}, "area_angstrom2": 136.2, "film_principal_strains": [0.0664, -0.0389], "angle_as_laid_between_film_shortest_in_plane_bond_and_face_shortest_repeat_degrees": 29.5, "k_mesh": [3, 2, 1], "electron_barrier_with_HSE06_edges_eV": 2.39, "ceramic_HSE06_gap_on_its_mesh_eV": 5.7, "barrier_range_over_the_middle_atoms_eV": 0.26, "barrier_definition": "The bulk's HSE06 conduction edge, lined up on the electrostatic potential at the slab's middle atoms, less the slab's r²SCAN+rVV10 Fermi level. The range is the span of those atoms' line-ups. That span is between single sites of a thin, relaxed slab, and isn't the mean's error. In 101 test designs the innermost atoms alone moved the mean by at most about 0.25 eV.", "bulk_HSE06_and_r2SCAN_edges_seconds_on_16_CPUs": 738, "structure_relaxed_by_PET_MAD": {"cell_angstrom": [[8.498, 0.0, 0.0], [2.833, 16.025, 0.0], [0.0, 0.0, 32.01]], "elements": ["Sc", "Sc", "O", "O", "O", "O", "O", "O", "Sc", "Sc", "Sc", "Sc", "O", "O", "O", "O", "O", "O", "Sc", "Sc", "O", "O", "Sc", "Sc", "O", "O", "O", "O", "Sc", "Sc", "Sc", "Sc", "O", "O", "O", "O", "Sc", "Sc", "O", "O", "Sc", "Sc", "O", "O", "O", "O", "O", "O", "Sc", "Sc", "Sc", "Sc", "O", "O", "O", "O", "O", "O", "Sc", "Sc", "O", "O", "Sc", "Sc", "O", "O", "O", "O", "Sc", "Sc", "Sc", "Sc", "O", "O", "O", "O", "Sc", "Sc", "O", "O", "Sc", "Sc", "O", "O", "O", "O", "O", "O", "Sc", "Sc", "Sc", "Sc", "O", "O", "O", "O", "O", "O", "Sc", "Sc", "O", "O", "Sc", "Sc", "O", "O", "O", "O", "Sc", "Sc", "Sc", "Sc", "O", "O", "O", "O", "Sc", "Sc", "O", "O", "Sc", "Sc", "O", "O", "O", "O", "O", "O", "Sc", "Sc", "Sc", "Sc", "O", "O", "O", "O", "O", "O", "Sc", "Sc", "O", "O", "Sc", "Sc", "O", "O", "O", "O", "Sc", "Sc", "Sc", "Sc", "O", "O", "O", "O", "Sc", "Sc", "O", "O", "Ag", "Ag", "Ag", "Ag", "Ag", "Ag", "Ag", "Ag", "Ag", "Ag", "Ag", "Ag", "Ag", "Ag", "Ag", "Ag", "Ag", "Ag", "Ag", "Ag", "Ag", "Ag", "Ag", "Ag", "Ag", "Ag", "Ag", "Ag", "Ag", "Ag", "Ag", "Ag", "Ag", "Ag", "Ag", "Ag", "Ag", "Ag", "Ag", "Ag", "Ag", "Ag", "Ag", "Ag", "Ag", "Ag", "Ag", "Ag", "Ag", "Ag", "Ag", "Ag", "Ag", "Ag", "Ag", "Ag", "Ag", "Ag", "Ag", "Ag", "Ag", "Ag", "Ag", "Ag"], "positions_angstrom": [[1.056, 5.086, 5.617], [6.721, 13.098, 5.617], [5.356, 1.201, 5.5], [2.523, 9.213, 5.5], [4.778, 6.732, 5.508], [10.444, 14.744, 5.508], [8.932, 7.026, 5.58], [6.099, 15.039, 5.58], [4.031, 2.662, 5.794], [9.697, 10.674, 5.794], [6.845, 6.725, 5.796], [4.013, 14.737, 5.796], [0.856, 0.672, 5.874], [6.522, 8.684, 5.874], [7.66, 4.728, 5.83], [4.827, 12.741, 5.83], [2.112, 3.327, 5.669], [7.778, 11.339, 5.669], [7.277, 0.722, 5.96], [4.444, 8.734, 5.96], [4.845, 3.979, 7.0], [10.511, 11.991, 7.0], [1.596, 7.855, 7.01], [7.261, 15.867, 7.01], [2.138, 5.746, 7.156], [7.804, 13.758, 7.156], [7.808, 2.316, 7.304], [4.976, 10.328, 7.304], [4.238, 5.977, 7.326], [9.903, 13.99, 7.326], [1.361, 2.012, 7.245], [7.027, 10.024, 7.245], [3.474, 1.665, 7.42], [9.14, 9.677, 7.42], [6.303, 6.198, 7.683], [3.47, 14.211, 7.683], [6.873, 4.112, 7.621], [4.04, 12.124, 7.621], [3.655, 7.965, 7.674], [9.321, 15.977, 7.674], [4.021, 3.147, 8.888], [9.687, 11.16, 8.888], [0.818, 0.73, 8.933], [6.483, 8.743, 8.933], [9.319, 7.304, 8.915], [6.487, 15.316, 8.915], [1.894, 3.238, 8.996], [7.559, 11.25, 8.996], [1.614, 5.288, 9.134], [7.28, 13.3, 9.134], [7.296, 1.279, 9.107], [4.464, 9.291, 9.107], [8.089, 4.862, 9.195], [5.256, 12.874, 9.195], [3.776, 5.174, 9.267], [9.442, 13.186, 9.267], [6.062, 3.002, 9.269], [3.229, 11.015, 9.269], [7.292, 6.878, 9.362], [4.459, 14.89, 9.362], [6.336, 0.096, 10.507], [3.503, 8.108, 10.507], [1.61, 1.864, 10.559], [7.275, 9.876, 10.559], [3.761, 2.042, 10.587], [9.427, 10.054, 10.587], [6.078, 5.863, 10.77], [3.245, 13.876, 10.77], [7.081, 16.023, 10.808], [9.914, 8.01, 10.808], [7.076, 4.009, 10.836], [4.243, 12.021, 10.836], [8.086, 2.149, 10.91], [5.254, 10.161, 10.91], [1.897, 5.97, 11.083], [7.562, 13.982, 11.083], [4.046, 6.153, 11.085], [9.712, 14.165, 11.085], [7.829, 7.912, 11.157], [4.996, 15.924, 11.157], [6.878, 1.146, 12.32], [4.049, 9.161, 12.314], [8.086, 4.986, 12.429], [5.252, 13.006, 12.425], [1.893, 2.809, 12.431], [7.565, 10.834, 12.414], [6.071, 3.134, 12.487], [3.241, 11.149, 12.485], [6.882, 6.721, 12.564], [4.047, 14.735, 12.568], [4.038, 2.712, 12.587], [9.709, 10.735, 12.579], [3.756, 4.769, 12.67], [9.422, 12.792, 12.679], [4.839, 0.722, 12.74], [2.014, 8.733, 12.727], [4.846, 7.28, 12.739], [10.511, 15.3, 12.742], [1.613, 4.866, 12.84], [7.279, 12.888, 12.849], [4.863, 16.012, 14.01], [7.705, 7.992, 13.992], [7.273, 3.852, 14.056], [4.451, 11.869, 14.055], [7.806, 1.777, 14.082], [4.99, 9.79, 14.056], [2.163, 6.323, 14.269], [7.828, 14.35, 14.293], [1.408, 1.998, 14.294], [7.081, 10.023, 14.27], [4.244, 6.001, 14.284], [9.908, 14.025, 14.3], [6.329, 5.668, 14.381], [3.49, 13.68, 14.377], [3.496, 2.238, 14.606], [9.17, 10.238, 14.581], [4.034, 0.149, 14.54], [9.706, 8.153, 14.51], [0.816, 4.006, 14.687], [6.489, 12.024, 14.659], [6.865, 7.12, 15.798], [4.012, 15.117, 15.817], [3.64, 4.742, 15.954], [9.327, 12.721, 15.951], [6.439, 3.284, 15.897], [3.625, 11.248, 15.89], [4.742, 7.232, 15.908], [10.396, 15.255, 15.941], [7.256, 1.269, 16.077], [4.441, 9.259, 16.049], [1.631, 5.274, 16.127], [7.305, 13.298, 16.158], [5.2, 0.89, 16.212], [2.383, 8.864, 16.172], [0.911, 1.196, 16.193], [6.598, 9.185, 16.142], [8.918, 6.982, 16.236], [6.072, 15.026, 16.264], [4.383, 2.859, 16.438], [10.07, 10.836, 16.415], [9.198, 4.123, 17.556], [6.376, 12.037, 17.472], [4.49, 5.853, 17.479], [10.162, 13.787, 17.496], [6.582, 6.066, 17.538], [3.738, 13.939, 17.435], [3.165, 1.818, 17.807], [8.852, 9.751, 17.763], [7.054, 4.055, 17.663], [4.25, 11.984, 17.663], [7.038, 16.0, 17.687], [9.867, 7.984, 17.654], [2.594, 6.411, 17.904], [8.239, 14.394, 17.836], [7.585, 2.008, 18.006], [4.794, 9.883, 18.006], [1.138, 2.222, 17.881], [6.843, 10.174, 17.848], [5.045, 3.977, 18.116], [2.228, 11.874, 18.137], [15.82, 2.38, 20.348], [11.57, 2.381, 20.296], [9.18, 4.551, 20.276], [13.456, 4.464, 20.36], [11.099, 6.6, 20.283], [8.707, 8.649, 20.408], [15.349, 6.586, 20.167], [13.041, 8.646, 20.19], [10.664, 10.662, 20.212], [14.937, 10.634, 20.646], [12.661, 12.641, 20.591], [10.368, 14.596, 20.543], [16.852, 12.635, 20.363], [14.633, 14.57, 20.44], [9.586, 0.404, 20.424], [13.801, 0.472, 20.533], [7.401, 0.585, 22.488], [11.64, 0.565, 22.457], [9.375, 2.567, 22.335], [13.603, 2.576, 22.417], [11.305, 4.543, 22.31], [8.993, 6.541, 22.33], [15.553, 4.559, 22.302], [13.204, 6.569, 22.268], [10.91, 8.573, 22.286], [15.158, 8.487, 22.398], [12.791, 10.537, 22.429], [10.529, 12.533, 22.432], [17.128, 10.566, 22.431], [14.792, 12.607, 22.503], [12.496, 14.589, 22.522], [16.773, 14.536, 22.48], [15.697, 2.552, 24.472], [11.448, 2.552, 24.472], [9.146, 4.555, 24.472], [13.396, 4.555, 24.472], [11.094, 6.558, 24.472], [8.792, 8.561, 24.472], [15.343, 6.558, 24.472], [13.042, 8.561, 24.472], [10.74, 10.564, 24.472], [14.989, 10.564, 24.472], [12.688, 12.567, 24.472], [10.386, 14.57, 24.472], [16.937, 12.567, 24.472], [14.635, 14.57, 24.472], [9.501, 0.549, 24.472], [13.75, 0.549, 24.472], [7.376, 0.549, 26.51], [11.625, 0.549, 26.51], [9.324, 2.552, 26.51], [13.573, 2.552, 26.51], [11.271, 4.555, 26.51], [8.97, 6.558, 26.51], [15.52, 4.555, 26.51], [13.219, 6.558, 26.51], [10.917, 8.561, 26.51], [15.166, 8.561, 26.51], [12.865, 10.564, 26.51], [10.563, 12.567, 26.51], [17.114, 10.564, 26.51], [14.812, 12.567, 26.51], [12.51, 14.57, 26.51], [16.76, 14.57, 26.51]]}, "structure_relaxed_by_DFT": {"cell_angstrom": [[8.498, 0.0, 0.0], [2.833, 16.025, 0.0], [0.0, 0.0, 32.01]], "elements": ["Sc", "Sc", "O", "O", "O", "O", "O", "O", "Sc", "Sc", "Sc", "Sc", "O", "O", "O", "O", "O", "O", "Sc", "Sc", "O", "O", "Sc", "Sc", "O", "O", "O", "O", "Sc", "Sc", "Sc", "Sc", "O", "O", "O", "O", "Sc", "Sc", "O", "O", "Sc", "Sc", "O", "O", "O", "O", "O", "O", "Sc", "Sc", "Sc", "Sc", "O", "O", "O", "O", "O", "O", "Sc", "Sc", "O", "O", "Sc", "Sc", "O", "O", "O", "O", "Sc", "Sc", "Sc", "Sc", "O", "O", "O", "O", "Sc", "Sc", "O", "O", "Sc", "Sc", "O", "O", "O", "O", "O", "O", "Sc", "Sc", "Sc", "Sc", "O", "O", "O", "O", "O", "O", "Sc", "Sc", "O", "O", "Sc", "Sc", "O", "O", "O", "O", "Sc", "Sc", "Sc", "Sc", "O", "O", "O", "O", "Sc", "Sc", "O", "O", "Sc", "Sc", "O", "O", "O", "O", "O", "O", "Sc", "Sc", "Sc", "Sc", "O", "O", "O", "O", "O", "O", "Sc", "Sc", "O", "O", "Sc", "Sc", "O", "O", "O", "O", "Sc", "Sc", "Sc", "Sc", "O", "O", "O", "O", "Sc", "Sc", "O", "O", "Ag", "Ag", "Ag", "Ag", "Ag", "Ag", "Ag", "Ag", "Ag", "Ag", "Ag", "Ag", "Ag", "Ag", "Ag", "Ag", "Ag", "Ag", "Ag", "Ag", "Ag", "Ag", "Ag", "Ag", "Ag", "Ag", "Ag", "Ag", "Ag", "Ag", "Ag", "Ag", "Ag", "Ag", "Ag", "Ag", "Ag", "Ag", "Ag", "Ag", "Ag", "Ag", "Ag", "Ag", "Ag", "Ag", "Ag", "Ag", "Ag", "Ag", "Ag", "Ag", "Ag", "Ag", "Ag", "Ag", "Ag", "Ag", "Ag", "Ag", "Ag", "Ag", "Ag", "Ag"], "positions_angstrom": [[1.056, 5.086, 5.617], [6.721, 13.098, 5.617], [5.356, 1.201, 5.5], [2.523, 9.213, 5.5], [4.778, 6.732, 5.508], [10.444, 14.744, 5.508], [8.932, 7.026, 5.58], [6.099, 15.039, 5.58], [4.031, 2.662, 5.794], [9.697, 10.674, 5.794], [6.845, 6.725, 5.796], [4.013, 14.737, 5.796], [0.856, 0.672, 5.874], [6.522, 8.684, 5.874], [7.66, 4.728, 5.83], [4.827, 12.741, 5.83], [2.112, 3.327, 5.669], [7.778, 11.339, 5.669], [7.277, 0.722, 5.96], [4.444, 8.734, 5.96], [4.845, 3.979, 7.0], [10.511, 11.991, 7.0], [1.596, 7.855, 7.01], [7.261, 15.867, 7.01], [2.138, 5.746, 7.156], [7.804, 13.758, 7.156], [7.808, 2.316, 7.304], [4.976, 10.328, 7.304], [4.238, 5.977, 7.326], [9.903, 13.99, 7.326], [1.361, 2.012, 7.245], [7.027, 10.024, 7.245], [3.474, 1.665, 7.42], [9.14, 9.677, 7.42], [6.303, 6.198, 7.683], [3.47, 14.211, 7.683], [6.873, 4.112, 7.621], [4.04, 12.124, 7.621], [3.655, 7.965, 7.674], [9.321, 15.977, 7.674], [4.021, 3.147, 8.888], [9.687, 11.16, 8.888], [0.818, 0.73, 8.933], [6.483, 8.743, 8.933], [9.319, 7.304, 8.915], [6.487, 15.316, 8.915], [1.894, 3.238, 8.996], [7.559, 11.25, 8.996], [1.614, 5.288, 9.134], [7.28, 13.3, 9.134], [7.296, 1.279, 9.107], [4.464, 9.291, 9.107], [8.089, 4.862, 9.195], [5.256, 12.874, 9.195], [3.776, 5.174, 9.267], [9.442, 13.186, 9.267], [6.062, 3.002, 9.269], [3.229, 11.015, 9.269], [7.292, 6.878, 9.362], [4.459, 14.89, 9.362], [6.336, 0.096, 10.507], [3.503, 8.108, 10.507], [1.61, 1.864, 10.559], [7.275, 9.876, 10.559], [3.761, 2.042, 10.587], [9.427, 10.054, 10.587], [6.078, 5.863, 10.77], [3.245, 13.876, 10.77], [7.081, 16.023, 10.808], [9.914, 8.01, 10.808], [7.076, 4.009, 10.836], [4.243, 12.021, 10.836], [8.086, 2.149, 10.91], [5.254, 10.161, 10.91], [1.897, 5.97, 11.083], [7.562, 13.982, 11.083], [4.046, 6.153, 11.085], [9.712, 14.165, 11.085], [7.829, 7.912, 11.157], [4.996, 15.924, 11.157], [6.874, 1.143, 12.323], [4.044, 9.158, 12.315], [8.089, 4.985, 12.418], [5.255, 13.006, 12.412], [1.889, 2.805, 12.424], [7.561, 10.83, 12.406], [6.068, 3.135, 12.481], [3.238, 11.149, 12.476], [6.879, 6.714, 12.568], [4.045, 14.73, 12.573], [4.036, 2.707, 12.591], [9.706, 10.731, 12.582], [3.758, 4.763, 12.662], [9.425, 12.787, 12.671], [4.84, 0.715, 12.734], [2.013, 8.727, 12.721], [4.842, 7.277, 12.737], [10.507, 15.296, 12.74], [1.614, 4.861, 12.842], [7.28, 12.884, 12.85], [4.86, 16.008, 13.998], [7.699, 7.988, 13.98], [7.28, 3.844, 14.056], [4.455, 11.862, 14.052], [7.814, 1.768, 14.066], [4.996, 9.782, 14.036], [2.164, 6.322, 14.261], [7.828, 14.346, 14.282], [1.41, 1.989, 14.295], [7.079, 10.015, 14.268], [4.242, 5.993, 14.289], [9.906, 14.018, 14.306], [6.329, 5.657, 14.372], [3.489, 13.67, 14.366], [3.492, 2.23, 14.591], [9.162, 10.231, 14.564], [4.032, 0.143, 14.547], [9.7, 8.148, 14.514], [0.817, 3.999, 14.674], [6.488, 12.015, 14.641], [6.859, 7.115, 15.795], [4.007, 15.113, 15.818], [3.645, 4.728, 15.932], [9.327, 12.713, 15.927], [6.458, 3.274, 15.884], [3.633, 11.237, 15.868], [4.738, 7.222, 15.901], [10.392, 15.247, 15.933], [7.263, 1.265, 16.075], [4.442, 9.253, 16.037], [1.633, 5.278, 16.127], [7.3, 13.296, 16.155], [5.208, 0.876, 16.193], [2.387, 8.854, 16.147], [0.91, 1.188, 16.186], [6.587, 9.175, 16.132], [8.911, 6.985, 16.222], [6.069, 15.027, 16.25], [4.396, 2.847, 16.427], [10.073, 10.827, 16.395], [9.202, 4.105, 17.532], [6.367, 12.011, 17.429], [4.489, 5.836, 17.472], [10.16, 13.769, 17.485], [6.585, 6.044, 17.514], [3.74, 13.912, 17.403], [3.167, 1.81, 17.77], [8.842, 9.752, 17.709], [7.062, 4.042, 17.668], [4.252, 11.963, 17.658], [7.038, 15.995, 17.682], [9.871, 7.984, 17.642], [2.59, 6.405, 17.85], [8.233, 14.376, 17.806], [7.579, 1.998, 17.992], [4.773, 9.865, 17.986], [1.138, 2.207, 17.887], [6.838, 10.155, 17.847], [5.049, 3.955, 18.084], [2.224, 11.85, 18.107], [15.785, 2.437, 20.296], [11.567, 2.438, 20.224], [9.185, 4.549, 20.204], [13.443, 4.518, 20.302], [11.102, 6.602, 20.209], [8.72, 8.647, 20.335], [15.36, 6.594, 20.114], [13.044, 8.679, 20.105], [10.672, 10.678, 20.152], [14.967, 10.635, 20.593], [12.68, 12.647, 20.51], [10.39, 14.625, 20.447], [16.869, 12.656, 20.261], [14.623, 14.612, 20.359], [9.575, 0.485, 20.381], [13.79, 0.515, 20.455], [7.408, 0.594, 22.371], [11.653, 0.583, 22.343], [9.381, 2.594, 22.247], [13.616, 2.589, 22.313], [11.311, 4.56, 22.216], [8.997, 6.554, 22.224], [15.559, 4.577, 22.213], [13.198, 6.598, 22.173], [10.914, 8.589, 22.178], [15.162, 8.5, 22.292], [12.792, 10.556, 22.322], [10.53, 12.566, 22.311], [17.146, 10.587, 22.318], [14.802, 12.628, 22.376], [12.504, 14.608, 22.393], [16.785, 14.556, 22.352], [15.705, 2.567, 24.3], [11.456, 2.567, 24.3], [9.154, 4.57, 24.3], [13.403, 4.57, 24.3], [11.102, 6.573, 24.3], [8.8, 8.576, 24.3], [15.351, 6.573, 24.3], [13.049, 8.576, 24.3], [10.747, 10.579, 24.3], [14.996, 10.579, 24.3], [12.695, 12.582, 24.3], [10.393, 14.585, 24.3], [16.944, 12.582, 24.3], [14.642, 14.585, 24.3], [9.508, 0.564, 24.3], [13.757, 0.564, 24.3], [7.383, 0.564, 26.338], [11.633, 0.564, 26.338], [9.331, 2.567, 26.338], [13.58, 2.567, 26.338], [11.278, 4.57, 26.338], [8.977, 6.573, 26.338], [15.528, 4.57, 26.338], [13.226, 6.573, 26.338], [10.924, 8.576, 26.338], [15.174, 8.576, 26.338], [12.872, 10.579, 26.338], [10.57, 12.582, 26.338], [17.121, 10.579, 26.338], [14.82, 12.582, 26.338], [12.518, 14.585, 26.338], [16.767, 14.585, 26.338]]}, "run_times": ["search of a film's placings with PET-MAD (224 atoms): 154 s on 16 vCPUs (AMD EPYC).", "r²SCAN+rVV10 relaxation of a slab, 5 runs (64 to 224 atoms): 94 to 1,434 s each on 16 vCPUs (Intel Xeon).", "r²SCAN+rVV10 levels of a slab (224 atoms): 252 s on 16 vCPUs (AMD EPYC)."]}